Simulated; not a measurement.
{"material": "amorphous Zr₀.₈Hf₀.₂O₂ on GaN", "family": "amorphous insulators on GaN and silicon carbide", "design": {"channel": "GaN", "host": "Zr", "guest": "Hf", "share": 0.2, "nitrogen": 0}, "what": "one cell of amorphous Zr₀.₈Hf₀.₂O₂", "formula": "Hf7Zr28O70", "method": "Quenched from the melt with the learned potential PET-MAD, which also gave the vibrations, and relaxed with its cell in r²SCAN (our DFT code). The gap with vibrations is from one snapshot, so its difference from the gap at rest is noisy. A gap is at Γ. It passes over one filled level for every 20 anions, and up to as many empty ones that are spread over fewer than ten atoms. The optical permittivity is from r²SCAN in VASP.", "check_against_measurements": {"summary": "Barriers for holes were compared with 18 photoemission values from three groups, mostly of simple oxides on GaN. A change of insulator within one group's values was 0.63 eV off, against 1.03 eV for predicting no change, but among the metal oxides alone it was hardly better than predicting no change. Barriers for electrons failed the same check (1.6 eV off, no better than no change), and oxynitrides, the interface's own dipole and the other properties are unchecked.", "properties": {"barrier for holes": {"bar": "missed, with an error in a change of 0.63 eV, where 0.5 was allowed and predicting no change gives 1.03", "least_change_taken_as_resolved": "0.65 eV"}}, "failed": {"barrier for electrons": "an error in a change of 1.63 eV, against a bar of 0.50 and 1.60 for predicting no change"}}, "caveats": ["The hybrid's gaps of these glasses can miss those of real films by about 2 eV either way. Silica's is 9.9 eV against a measured 8.9 (Afanas'ev and Stesmans, 2000), and MgO's barriers on GaN are 2.3 eV for holes and 0.1 for electrons, against a measured 1.2 and 2.8 (Supardan and colleagues, 2019)."], "caution": "Some of these results are doubtful; see the notes after them.", "quench_ps": 14.1, "partly_crystallised": false, "density_g_cm3": 6.187, "optical_permittivity_zz": 4.575, "gap_ev": {"r2scan": 4.41, "hse06": 5.513, "dielectric_dependent_pbe0": 5.979, "dielectric_dependent_pbe0_with_vibrations": 5.743}, "cations": {"Hf": {"anions_around": 6.714, "median_bond_angstrom": 2.111}, "Zr": {"anions_around": 6.821, "median_bond_angstrom": 2.147}}, "largest_force_left_ev_angstrom": 0.023, "structure_from_learned_potential": {"lattice_angstrom": [[10.982, 0.0, 0.0], [0.0, 10.982, 0.0], [0.0, 0.0, 10.982]], "sites_fractional": [["O", 0.241, 0.3292, 0.9946], ["O", 0.6499, 0.4262, 0.86], ["O", 0.2048, 0.5958, 0.0572], ["O", 0.1914, 0.0105, 0.6697], ["O", 0.4669, 0.4807, 0.0398], ["O", 0.5924, 0.8984, 0.235], ["Zr", 0.7872, 0.0022, 0.4751], ["Zr", 0.0631, 0.3835, 0.8382], ["Zr", 0.4096, 0.3024, 0.0692], ["Zr", 0.7849, 0.3397, 0.9557], ["Zr", 0.9343, 0.2672, 0.3554], ["Hf", 0.3553, 0.6423, 0.4816], ["Zr", 0.1162, 0.3002, 0.1245], ["O", 0.9297, 0.4415, 0.4471], ["O", 0.3374, 0.7327, 0.8343], ["O", 0.4772, 0.1692, 0.2059], ["Zr", 0.3235, 0.949, 0.5239], ["O", 0.5583, 0.7054, 0.5271], ["O", 0.9059, 0.8771, 0.8396], ["Zr", 0.321, 0.2789, 0.3679], ["O", 0.3631, 0.7553, 0.1149], ["O", 0.1927, 0.2405, 0.7685], ["Zr", 0.8153, 0.6343, 0.1748], ["Hf", 0.6019, 0.1053, 0.9569], ["O", 0.2275, 0.6496, 0.2973], ["O", 0.6769, 0.3005, 0.6423], ["O", 0.453, 0.9445, 0.8053], ["O", 0.1695, 0.6517, 0.5251], ["O", 0.6245, 0.1005, 0.4087], ["O", 0.9972, 0.0272, 0.9945], ["Zr", 0.7637, 0.6769, 0.5392], ["Zr", 0.6521, 0.8501, 0.0566], ["O", 0.0068, 0.5686, 0.8841], ["Zr", 0.8476, 0.3958, 0.6125], ["O", 0.3615, 0.7895, 0.6067], ["O", 0.9507, 0.7019, 0.4588], ["O", 0.8881, 0.5941, 0.6599], ["O", 0.0658, 0.3893, 0.2737], ["Zr", 0.1811, 0.6485, 0.8769], ["O", 0.2129, 0.4892, 0.7852], ["O", 0.2444, 0.447, 0.449], ["O", 0.8861, 0.2184, 0.5356], ["O", 0.2467, 0.2315, 0.5411], ["Zr", 0.8824, 0.6977, 0.8115], ["O", 0.4905, 0.9755, 0.0509], ["O", 0.3273, 0.0729, 0.3769], ["O", 0.6942, 0.5077, 0.5745], ["Hf", 0.4265, 0.9827, 0.2385], ["O", 0.724, 0.8429, 0.4378], ["O", 0.9984, 0.6377, 0.2185], ["Hf", 0.8088, 0.0182, 0.7708], ["O", 0.9223, 0.9371, 0.5855], ["O", 0.2602, 0.9372, 0.1785], ["Zr", 0.1461, 0.0417, 0.2915], ["O", 0.0809, 0.7713, 0.7486], ["O", 0.7483, 0.1716, 0.8645], ["O", 0.4302, 0.0703, 0.6147], ["O", 0.2503, 0.0196, 0.9068], ["O", 0.4589, 0.6055, 0.3302], ["O", 0.739, 0.6325, 0.3401], ["Zr", 0.0821, 0.9561, 0.848], ["O", 0.4429, 0.1897, 0.9166], ["O", 0.538, 0.762, 0.9372], ["O", 0.7667, 0.6864, 0.9534], ["O", 0.4815, 0.2977, 0.4388], ["O", 0.8793, 0.3752, 0.795], ["Zr", 0.9041, 0.996, 0.1398], ["Zr", 0.5157, 0.7763, 0.7295], ["Zr", 0.0596, 0.8023, 0.5608], ["Zr", 0.6695, 0.1726, 0.2403], ["O", 0.0111, 0.1577, 0.1981], ["O", 0.6936, 0.0467, 0.6312], ["Hf", 0.6093, 0.5818, 0.9638], ["Zr", 0.5623, 0.186, 0.5609], ["O", 0.6291, 0.2631, 0.0582], ["Zr", 0.269, 0.3905, 0.6327], ["O", 0.8362, 0.0775, 0.3125], ["Zr", 0.367, 0.5801, 0.1701], ["O", 0.0375, 0.9008, 0.2276], ["O", 0.0712, 0.146, 0.4256], ["O", 0.0542, 0.3597, 0.6453], ["Hf", 0.5849, 0.7464, 0.3402], ["O", 0.2388, 0.188, 0.2064], ["O", 0.9774, 0.3218, 0.9983], ["Zr", 0.0746, 0.1697, 0.6131], ["O", 0.8226, 0.8231, 0.1377], ["O", 0.7775, 0.3084, 0.2714], ["O", 0.6166, 0.6779, 0.1433], ["O", 0.5438, 0.6029, 0.7854], ["O", 0.9792, 0.0987, 0.7617], ["O", 0.4343, 0.3018, 0.6938], ["Zr", 0.3374, 0.1203, 0.7742], ["O", 0.4179, 0.8531, 0.3823], ["O", 0.761, 0.4874, 0.0687], ["O", 0.721, 0.7668, 0.702], ["Zr", 0.0694, 0.5587, 0.3848], ["Zr", 0.3588, 0.8696, 0.9581], ["Hf", 0.562, 0.446, 0.6901], ["O", 0.7225, 0.0532, 0.1019], ["O", 0.152, 0.8155, 0.9784], ["O", 0.4064, 0.5198, 0.6055], ["O", 0.3343, 0.3968, 0.2176], ["O", 0.1594, 0.9068, 0.4444], ["O", 0.687, 0.9508, 0.8952], ["Zr", 0.1562, 0.7613, 0.1614]]}, "structure_after_r2scan": {"lattice_angstrom": [[10.984, 0.028, 0.132], [0.028, 10.721, -0.015], [0.132, -0.015, 11.225]], "sites_fractional": [["O", 0.234, 0.3292, 0.0136], ["O", 0.6296, 0.4102, 0.8538], ["O", 0.2321, 0.609, 0.0463], ["O", 0.1974, 0.0153, 0.6952], ["O", 0.4646, 0.4741, 0.0494], ["O", 0.5964, 0.8856, 0.2368], ["Zr", 0.7794, 0.0052, 0.4689], ["Zr", 0.0464, 0.3924, 0.8211], ["Zr", 0.3942, 0.2916, 0.0905], ["Zr", 0.773, 0.3226, 0.9356], ["Zr", 0.9221, 0.2601, 0.3381], ["Hf", 0.4104, 0.68, 0.4992], ["Zr", 0.0929, 0.2506, 0.0907], ["O", 0.9245, 0.4236, 0.4392], ["O", 0.3336, 0.7652, 0.8414], ["O", 0.4723, 0.1545, 0.2159], ["Zr", 0.315, 0.9455, 0.5406], ["O", 0.5969, 0.6776, 0.5019], ["O", 0.9039, 0.8894, 0.8755], ["Zr", 0.2884, 0.2776, 0.3719], ["O", 0.3641, 0.7753, 0.1434], ["O", 0.1826, 0.2577, 0.7818], ["Zr", 0.8315, 0.6157, 0.14], ["Hf", 0.5836, 0.093, 0.9417], ["O", 0.2182, 0.6348, 0.2885], ["O", 0.6677, 0.3023, 0.6156], ["O", 0.4538, 0.9814, 0.837], ["O", 0.2377, 0.756, 0.5459], ["O", 0.621, 0.0992, 0.4054], ["O", 0.0144, 0.0673, 0.0073], ["Zr", 0.7802, 0.6995, 0.5526], ["Zr", 0.6545, 0.8425, 0.0571], ["O", 0.0076, 0.5798, 0.8968], ["Zr", 0.8465, 0.3701, 0.5989], ["O", 0.4434, 0.8202, 0.6243], ["O", 0.999, 0.6809, 0.4445], ["O", 0.9293, 0.6521, 0.655], ["O", 0.0361, 0.3748, 0.2307], ["Zr", 0.1897, 0.6588, 0.8795], ["O", 0.1949, 0.5072, 0.7626], ["O", 0.2057, 0.44, 0.455], ["O", 0.8814, 0.1838, 0.5136], ["O", 0.2492, 0.221, 0.5656], ["Zr", 0.8952, 0.7087, 0.8234], ["O", 0.4924, 0.9757, 0.063], ["O", 0.3176, 0.0635, 0.3854], ["O", 0.7296, 0.5217, 0.6088], ["Hf", 0.4213, 0.9623, 0.2495], ["O", 0.7451, 0.8308, 0.4211], ["O", 0.0085, 0.6287, 0.1884], ["Hf", 0.7998, 0.9936, 0.7557], ["O", 0.895, 0.9041, 0.5887], ["O", 0.2501, 0.9515, 0.1809], ["Zr", 0.1412, 0.0379, 0.3075], ["O", 0.0819, 0.7875, 0.765], ["O", 0.7355, 0.1532, 0.8464], ["O", 0.4234, 0.0691, 0.6258], ["O", 0.2429, 0.0384, 0.9227], ["O", 0.4656, 0.6196, 0.3304], ["O", 0.7748, 0.6106, 0.3075], ["Zr", 0.0821, 0.9724, 0.8551], ["O", 0.4338, 0.2033, 0.9256], ["O", 0.5219, 0.7552, 0.9588], ["O", 0.7582, 0.6819, 0.9476], ["O", 0.4473, 0.297, 0.4504], ["O", 0.8629, 0.3938, 0.7825], ["Zr", 0.9083, 0.9839, 0.136], ["Zr", 0.5382, 0.808, 0.7751], ["Zr", 0.0583, 0.7904, 0.5744], ["Zr", 0.6625, 0.1521, 0.2231], ["O", 0.0068, 0.134, 0.2152], ["O", 0.6831, 0.0385, 0.6237], ["Hf", 0.6019, 0.568, 0.961], ["Zr", 0.5445, 0.184, 0.5498], ["O", 0.6271, 0.2426, 0.0527], ["Zr", 0.2712, 0.3963, 0.6293], ["O", 0.8221, 0.0568, 0.2958], ["Zr", 0.3736, 0.5817, 0.179], ["O", 0.0348, 0.8916, 0.2398], ["O", 0.0975, 0.1975, 0.4115], ["O", 0.0335, 0.3398, 0.6398], ["Hf", 0.6261, 0.7184, 0.3208], ["O", 0.234, 0.1952, 0.2067], ["O", 0.9643, 0.317, 0.9721], ["Zr", 0.0797, 0.1522, 0.599], ["O", 0.8293, 0.8094, 0.1257], ["O", 0.7628, 0.2947, 0.2621], ["O", 0.6248, 0.6628, 0.138], ["O", 0.5505, 0.6139, 0.7858], ["O", 0.9693, 0.0832, 0.7446], ["O", 0.4311, 0.3096, 0.7012], ["Zr", 0.3329, 0.1401, 0.7816], ["O", 0.4126, 0.8523, 0.3993], ["O", 0.754, 0.4705, 0.0453], ["O", 0.728, 0.7844, 0.7105], ["Zr", 0.0658, 0.5345, 0.3479], ["Zr", 0.3474, 0.8877, 0.9789], ["Hf", 0.5664, 0.4547, 0.6881], ["O", 0.7308, 0.0328, 0.081], ["O", 0.1453, 0.8249, 0.9884], ["O", 0.4106, 0.5249, 0.602], ["O", 0.3452, 0.4024, 0.2389], ["O", 0.1207, 0.9635, 0.4854], ["O", 0.6659, 0.9261, 0.879], ["Zr", 0.1562, 0.76, 0.1634]]}, "notes_on_the_results": {"known_limit": "Against 12 measured cases on GaN and SiC, ten of this method's conduction edges were within about 0.8 eV, as often high as low. MgO's was about 3 eV too low, and that of an oxide of Al and Ti 1.5 eV too high. So a change in the barrier for electrons between insulators was no better than predicting none. "}, "run_times": ["r²SCAN and HSE06 on the channel's crystal in our DFT code (4 atoms): 11 s on 16 vCPUs (Intel Xeon).", "melt, quench and vibrations of the glass with PET-MAD, 6 runs (105 atoms): 776 to 2,480 s each on 4 vCPUs (AMD EPYC, Intel Xeon).", "r²SCAN relaxation of the glass in our DFT code, 6 runs (105 atoms): 126 to 591 s each on 16 vCPUs (AMD EPYC, Intel Xeon).", "levels of the glass in our DFT code, once with HSE06 and twice with dielectric-dependent PBE0, 6 runs (105 atoms): 230 to 538 s each on 16 vCPUs (AMD EPYC, Intel Xeon).", "melt and quench of the insulator on the channel with PET-MAD, 10 runs (282 atoms): 993 to 2,951 s each on 16 vCPUs (AMD EPYC).", "r²SCAN relaxation of the stack in our DFT code, 10 runs (372 atoms): 330 to 698 s each on 16 vCPUs (AMD EPYC, Intel Xeon)."]}